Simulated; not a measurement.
{"formula": "USi3", "space_group": "Pm-3m", "property": "relaxed structure and ground state", "method": {"name": "r²SCAN+D4", "program": "dft", "in_general": "The crystal is relaxed with density functional theory in a plane-wave PAW code, using r²SCAN+D4, with spin. That is r²SCAN, a meta-GGA functional, with the D4 correction for dispersion forces. DFT starts from a learned potential's guess (PET-MAD or PET-OMat) where that lies near the starting structure, and from the starting structure too where the guess goes far. A few collinear magnetic orders are tried wherever a moment survives, and the relaxation keeps the starting symmetry unless such an order lowers it. All this is at 0 K, for perfectly ordered crystals, without zero-point energy, spin–orbit coupling or a Hubbard U. D4 adds an attraction between pairs of atoms, whose strength goes by their elements, their numbers of neighbours and their estimated charges, and a term for triples. For many elements the pairs' strength can change abruptly with the number of neighbours, which put steps of up to 40 meV per atom in the energies of their measured crystals as we scaled the cells. Such steps turned up with Be, Na, Mg, K, Ca, Cr, Mn, Fe, Co, Ni, Rb, Sr, Tc, Ru, Pd, In, Sn, Cs, Ba, Eu, Re, Os, Tl and Pb, though seldom with some of them. Smaller ones, of up to about 7 meV per atom, also turned up with some of the other elements, most often Mo and W.", "caveats": ["The moments on uranium are the spins alone, without the orbital moment, which opposes the spin and is usually as large or larger. The real moments on uranium, and their order, may be quite different, and in many such metals they vanish.", "Spin–orbit coupling, which is left out, splits the 5f bands of uranium, and DFT can miss strong correlation in them, so the real states at the Fermi level may be quite different.", "In our tests, r²SCAN's volumes for metals with moments on uranium ran from 4% too small to 7% too large."]}, "notes": ["A partly filled 5f shell has several states in r²SCAN, and a calculation can end in one that is up to 0.1 eV per atom above the lowest, with another gap and another ranking of the magnetic orders. In our tests, r²SCAN's volumes for metals with moments on uranium ran from 4% too small to 7% too large.", "The moments on uranium are the spins alone, without the orbital moment, which opposes the spin and is usually as large or larger. The real moments on uranium, and their order, may be quite different, and in many such metals they vanish.", "Uranium has no stable isotope, so this crystal is radioactive."], "caution": "Some of these results are doubtful; see the notes after them.", "values": {"volume_Å3_per_atom": 16.1, "density_g_per_cm3": 8.31, "formation_energy_eV_per_atom": -0.336, "band_gap_eV": 0.0, "magnetic_order": "antiferromagnetic", "net_spin_moment_μB_per_formula_unit": 0.0, "largest_atomic_spin_moment_μB": 1.02}, "structure": {"cell": {"a": 4.008}, "sites": [["U", "1a", 0, 0, 0], ["Si", "3c", 0, 0.5, 0.5]], "relaxed_in": "r²SCAN+D4", "starting_structure": "a measured one from the Crystallography Open Database", "before_relaxation": {"space_group": "Pm-3m", "cell": {"a": 4.036}, "sites": [["U", "1a", 0, 0, 0], ["Si", "3c", 0, 0.5, 0.5]]}}, "measured": ["Measured at an unlisted temperature: a = 4.036 Å (Fiz.-Khim. Splavov Tugoplavkikh Soedin. Toriem Uranom, page 123, 1972; COD 1539619). The relaxed volume is 2.1% smaller."], "notes_on_the_results": {"notes": ["Relaxed USi₃: space group Pm-3m, 4 atoms in the primitive cell, 16.10 Å³ per atom, 8.31 g/cm³", "Neighbours: U has 12 Si at 2.83 Å [cuboctahedron]. Si has 4 U at 2.83 Å and 8 Si at 2.83 Å [cuboctahedron].", "Formation energy: −0.336 eV per atom, from α-U (space group Cmcm) and Si (space group Fd-3m).", "Magnetism: antiferromagnetic, with no net moment. Spins are opposed in 1/3 of the U–U pairs at 4.01 Å and in 2/3 at 5.67 Å. The spins form alternating (100) layers, 4.0 Å apart. The moments within atomic spheres, whose radii are about 0.4 of each atom's shortest bond and so grow with it, are U ±1.02 μB. A first search missed these moments, which only some starts reach. DFT often gives such a metal moments that the real one lacks, so these may not be real.", "This is the lowest state found from seven collinear starts. On the structure relaxed from parallel spins, rougher runs with fewer k-points give the states these energies in meV per U, by the share of U–U pairs that are opposed: this order (1/3 at 3.99 Å), −10.5; half at 3.99 Å (0.7 μB on U), −6.2; 2/3 at 3.99 Å (0.8 μB on U), −3.0; no moments, 0. With each relaxed and with the full k-points, this state lies 21 meV per U below the state without moments.", "The fillings of the 5f orbitals in these states weren't compared, so some of the difference between them may not be a coupling of the spins. A test from parallel spins can end in the filling that they have here, and so can't rule that out.", "This order strains the crystal by up to 0.7%, which is averaged out in the structure above.", "Band gap (r²SCAN+D4): none, so it is a metal. The density of states at the Fermi level, averaged over about 0.1 eV, is 0.46 per eV per atom. Spin–orbit coupling, which is left out, splits the 5f bands of uranium, and DFT can miss strong correlation in them, so the real states at the Fermi level may be quite different."]}, "run_times": {"this_calculation": ["r²SCAN+D4 single point, 12 runs: from 2 s (4 atoms, 500 k-points, light settings) to 43 s (8 atoms, 432 k-points, spin-polarised, light settings) on 4 vCPUs (Intel Xeon), summing to 2.2 min.", "r²SCAN+D4 single point, 2 runs (spin-polarised): 17 s (16 atoms, 256 k-points, light settings) and 21 s (8 atoms, 1,728 k-points) on 16 vCPUs (AMD EPYC).", "r²SCAN+D4 relaxation, 4 runs (4 atoms): from 7 s (9×9×9 k-mesh, 5 steps) to 30 s (686 k-points, spin-polarised, 4 steps) on 4 vCPUs (Intel Xeon), summing to 84 s.", "r²SCAN+D4 relaxation (8 atoms, 294 k-points, spin-polarised, 6 steps): 38 s on 16 vCPUs (AMD EPYC).", "r²SCAN+D4 single point with band energies (8 atoms, 1,728 k-points, bands at 160 k-points, spin-polarised): 36 s on 16 vCPUs (Intel Xeon).", "Together these used 44 vCPU-minutes."]}}